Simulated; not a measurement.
{"formula": "Ti2Ru3As2", "space_group": "R3m", "property": "point defect", "of": {"defect": "interstitial H"}, "method": {"name": "r²SCAN supercell at one k-point, searched from several starting structures in PBEsol, corrected for its size, and set against HSE06's band edges", "program": "VASP 6.6.1, with our DFT code for the band edges and the permittivity, and pydefect 0.10.1 for the correction", "known_error": "Hydrogen's levels were 0.07 eV from measured ones on average in eight semiconductors; formation energies were 0.5 eV off for Schottky and Frenkel pairs, nearly all in halides, and a like calculation of neutral oxygen vacancies was 0.8 eV off."}, "notes": ["Charges from +1 to −1 were calculated, in a supercell of 77 atoms whose images lie 11.1 Å apart. There, at one mean-value k-point, away from Γ, VASP relaxed 14 defect structures with PBEsol, and then, with r²SCAN, the best at each charge that the defect held. A relaxation stops, often at its first step in the second functional, once it is predicted to gain under 4 meV more in the first or 8 meV in the second, and that gain is counted. One that runs out of steps may have up to 50 meV left. The size correction (after Kumagai and Oba) uses a static permittivity of 49 to 54 by axis.", "H₂ is taken as no richer than at 1000 K and 1 bar, and all else is at 0 K.", "Only its likeliest places were calculated, so a lower one may have been missed. Only the nearest neighbours are listed, so longer bonds may be left out."], "values": {"host_band_gap_eV": 0.89, "stable_charges": [1, -1], "transition_levels": [{"charges": "+1/-1", "above_valence_band_eV": 0.57, "below_conduction_band_eV": 0.32}], "formation_energy_with_fermi_level_at_valence_band_top_eV": {"+1": 1.28, "-1": 2.42}, "formation_energy_with_fermi_level_in_mid_gap_eV": 1.73, "growth_for_these_energies": {"favours_the_defect": "most", "chemical_potentials_from_elements_at_0_K_eV": {"H": -0.71}, "in_equilibrium_with": ["H₂ gas at 1000 K and 1 bar"]}}, "structure": {"cell": {"a": 4.211, "c": 20.565}, "sites": [["Ti", "3a", 0, 0, 0], ["Ti", "3a", 0, 0, 0.4889], ["Ru", "3a", 0, 0, 0.1227], ["Ru", "3a", 0, 0, 0.6173], ["Ru", "3a", 0, 0, 0.8719], ["As", "3a", 0, 0, 0.2523], ["As", "3a", 0, 0, 0.7403]], "relaxed_in": "r²SCAN", "starting_structure": "a calculated one from the Open Quantum Materials Database"}, "ground_state": {"method": "r²SCAN", "program": "our DFT code", "energy_above_hull_meV_per_atom": 29, "magnetic_order": "none"}, "notes_on_the_results": {"notes": ["Aligned by the mean electrostatic potential, HSE06's valence-band top lies 0.17 eV below r²SCAN's, and its conduction-band bottom 0.15 eV above r²SCAN's, whose gap is 0.56 eV with the supercell's settings. Unless it is said below, a deep level stays put while those edges move, so its depth changes by that edge's shift.", "The level (+1/−1) takes more than one electron at once (negative U), and there the charge 0 lies 0.32 eV higher by a hydrogen-like estimate.", "At a charge of +1, it has 1 Ru at 1.66 Å and 1 Ti at 2.01 Å. At a charge of −1, it has 1 Ti at 1.85 Å.", "The remaining notes are on the crystal's structure and ground state.", "At its size, the gap in r²SCAN is typically 20 to 40% too narrow, by our tests, and can be under half the real one."]}, "run_times": {"this_property": ["Our DFT code, r²SCAN single point (7 atoms, 108 k-points): 7 s on 4 vCPUs (Intel Xeon).", "Our DFT code, HSE06 single point with band energies (7 atoms, 196 k-points, bands at 2 k-points): 60 s on 16 vCPUs (Intel Xeon).", "Our DFT code, r²SCAN single point with band energies (7 atoms, 196 k-points, bands at 4 k-points): 10 s on 4 vCPUs (Intel Xeon).", "Our DFT code, r²SCAN DFPT Γ-point phonons, permittivity and Born charges with their ground state (7 atoms, 392 k-points, further k-points of its own for the field's response): 32 s on 16 vCPUs (AMD EPYC).", "pydefect, finite-size charge corrections, 14 runs: 2 to 3 s each on 4 vCPUs (AMD EPYC), summing to 37 s.", "Its runs, timed or not, include those on the perfect crystal, and any on an element, but not those behind its hull of competing phases."]}}